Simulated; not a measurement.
{"formula": "Mn2Rh3Sn", "space_group": "Cmmm", "property": "Bader charges", "method": {"name": "r²SCAN, with Bader's analysis of the density", "program": "our DFT code", "known_error": "In our tests on over 100 crystals, our DFT code's and VASP's mean charges of an element differed by 0.01 e in the median, and by about 0.3 e at most, in perchlorates, where our DFT code's match a calculation with all the electrons."}, "notes": ["A Bader charge is not an oxidation state: in a salt it's usually smaller, and in an alloy it also counts how the atoms share the space.", "Our own script averages the atoms' charges, and gives any maximum of the density on a bond between two like atoms of a non-metal or metalloid to those atoms.", "Electrons between the atoms, as in an electride, count as an atom's unless the density has a maximum there.", "The values leave out spin–orbit coupling.", "The remaining notes are on the crystal's structure and ground state.", "r²SCAN can give a metal moments that are too large, or that the real one lacks, and can choose the wrong order.", "r²SCAN's large moments on Mn made several metals' volumes over 5% too large in our tests."], "structure": {"cell": {"a": 4.388, "b": 13.196, "c": 6.174}, "sites": [["Mn", "2a", 0, 0, 0], ["Mn", "2d", 0, 0, 0.5], ["Mn", "4i", 0, 0.3331, 0], ["Rh", "4l", 0, 0.5, 0.2418], ["Rh", "8n", 0, 0.1672, 0.2474], ["Sn", "4j", 0, 0.3394, 0.5]], "relaxed_in": "r²SCAN", "starting_structure": "a calculated one from the Alexandria database"}, "values": {"mean_charges_e": {"Mn": 0.84, "Rh": -0.8, "Sn": 0.71}, "mean_basin_volumes_Å3": {"Mn": 10.7, "Rh": 17.7, "Sn": 14.9}}, "ground_state": {"method": "r²SCAN", "program": "our DFT code", "energy_above_hull_meV_per_atom": 20, "magnetic_order": "ferromagnetic"}, "run_times": {"this_property": ["Our DFT code, r²SCAN single point with Bader charges (12 atoms, 480 k-points, spin-polarised): 46 s on 16 vCPUs (AMD EPYC)."]}}